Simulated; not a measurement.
{"formula": "RuIn3", "space_group": "P4_2/mnm", "property": "sound speeds, the Debye temperature, and rough estimates of the thermal conductivity", "method": {"name": "Christoffel's equation for sound, starting from the crystal as relaxed in optB86b-vdW", "program": "VASP 6.6.1", "run_in": "optB86b-vdW", "by_quantity": ["Debye temperature, longitudinal speed of sound, transverse speed of sound: optB86b-vdW, from the elastic constants"], "in_general": "The elastic constants, from strained cells in the ground state's own method, give the speeds and the Debye temperature. Cahill's model gives the conductivity of a glass, and Slack's formula a rough one for the crystal, with no scattering calculated and the anharmonicity guessed from Poisson's ratio. In our test on 51 measured crystals, with r²SCAN's elastic constants, Slack's was typically off by a factor of 2.6, either way. The ground state's own program gives the stresses. Our own scripts fit the elastic constants to them, and apply the published formulas."}, "structure": {"cell": {"a": 7.032, "c": 7.287}, "sites": [["Ru", "4f", 0.1543, 0.1543, 0], ["In", "4c", 0, 0.5, 0], ["In", "8j", 0.3441, 0.3441, 0.2622]], "relaxed_in": "optB86b-vdW", "starting_structure": "a calculated one from the Materials Project"}, "values": {"longitudinal_sound_speed_of_a_polycrystal_in_km/s": 4.38, "shear_sound_speed_of_a_polycrystal_in_km/s": 2.48, "Debye_mean_of_the_sound_speeds_in_km/s": 2.74, "highest_sound_speed_in_any_direction_in_km/s": 4.61, "lowest_sound_speed_in_any_direction_in_km/s": 2.01, "acoustic_impedance_of_a_polycrystal_in_MRayl": 35.9, "Debye_temperature_from_the_elastic_constants_in_K": 289, "least_lattice_thermal_conductivity_at_300_K_by_Cahill's_model_in_W/(m_K)": 0.61, "lattice_thermal_conductivity_at_300_K_by_Slack's_formula_in_W/(m_K)": 5.1}, "notes_on_the_results": {"notes": ["Sound, from the elastic constants by VASP's optB86b-vdW: in a polycrystal 4.38 km/s lengthwise and 2.48 in shear, from a bulk modulus of 89.9 GPa, a shear modulus of 50.5 GPa and a density of 8.21 g/cm³. Its acoustic impedance is 35.9 MRayl.", "The three waves' speeds in km/s are 4.37, 2.77 and 2.69 along a; 3.73, 2.77 and 2.77 along c. Over all directions they range from 2.01 to 4.61.", "Debye temperature: 289 K, from a mean speed of 2.74 km/s, which is over the single crystal's directions and weights the slowest waves most.", "Cahill's model gives 0.61 W/(m K) at 300 K for the conductivity that its lattice would have as a glass, which is roughly the least that it could have.", "Slack's formula gives 5.1 W/(m K) at 300 K, for 16 atoms in the primitive cell and a Grüneisen parameter of 1.57, which is only guessed from Poisson's ratio, 0.26. No scattering of phonons was calculated."]}, "run_times": {"this_calculation": ["The learned potential PET-OMat, finite-difference Hessian to precondition DFT's relaxation, 4 runs (16 atoms): 13 to 16 s each on 4 vCPUs (AMD EPYC), summing to 57 s.", "VASP, optB86b-vdW relaxation in a fixed cell for the elastic constants, 4 runs (16 atoms, 8×8×8 k-mesh): from 26 min (3 steps) to 64 min (5 steps) on 32 vCPUs, summing to 2.7 h.", "Together these used 87 vCPU-hours."]}}